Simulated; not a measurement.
{"formula": "TlCrMoF6", "space_group": "C2/c", "property": "refractive index and optical absorption", "method": {"name": "r²SCAN+U by independent particles, moved to HSE06's gap, without excitons, local fields, phonons or spin–orbit coupling", "program": "dft", "known_error": "We have no test on magnets, and in our tests on 54 other crystals with direct gaps over 1.2 eV, it missed the refractive index measured below the gap by 3% on average."}, "notes": ["In a magnet one shift for all transitions is crude, and those within an ion's own shell, which colour many such crystals, are missing. With Tl, spin–orbit coupling could lower the edge by anything from almost nothing to about 1.2 eV, and no value from this spectrum is corrected for that. If p, d or f levels of Tl form a band edge, spin–orbit coupling mixes them, which can brighten a weak or forbidden transition, though not one that parity forbids, and can shrink the spread between polarisations.", "Spin–orbit coupling, which is left out, may change the gap and this spectrum.", "The onsets share the error of HSE06's gap. In our tests on 44 magnetic insulators of 3d metals, HSE06 missed the measured gap, mostly an edge of absorption, by 0.7 eV on average, and was usually too wide.", "The remaining notes are on the crystal's structure and ground state.", "The gap in r²SCAN+U may be too narrow, but a U on Mo or W can also open a gap in a crystal that is really a metal.", "r²SCAN+U can choose the wrong magnetic order, or give one to a crystal that really has none.", "With a U, an order of the d orbitals can distort a crystal far more than it really does."], "caution": "Some of these results are doubtful; see the notes after them.", "values": {"refractive_index_at_long_wavelengths": 1.56, "electronic_permittivity": 2.44, "refractive_index_at_589_nm": 1.58, "refractive_index_at_589_nm_by_polarisation": {"nearly perpendicular to the ab plane": 1.57, "at 4° from a": 1.58, "along b": 1.59}, "birefringence_at_long_wavelengths": 0.017, "birefringence_at_589_nm": 0.017, "abbe_number": 46, "onset_of_direct_absorption_at_1_per_μm_eV": 4.31, "onset_above_band_gap_eV": 0.49, "onset_of_direct_absorption_at_10_per_μm_eV": 7.19, "direct_absorption_at_589_nm_per_μm": 0, "efficiency_of_an_ideal_solar_cell_0.5_μm_thick_by_direct_absorption_percent": 0.1}, "structure": {"cell": {"a": 5.827, "b": 9.451, "c": 11.821, "beta": 91.63}, "sites": [["Tl", "4a", 0, 0, 0], ["Cr", "4e", 0, 0.3235, 0.25], ["Mo", "4e", 0, 0.6583, 0.25], ["F", "8f", 0.1319, 0.4845, 0.3425], ["F", "8f", 0.1566, 0.1945, 0.8506], ["F", "8f", 0.1879, 0.1741, 0.332]], "relaxed_in": "r²SCAN+U (U = 1 eV on Cr and 2.7 eV on Mo)", "starting_structure": "a calculated one from the Alexandria database"}, "ground_state": {"method": "r²SCAN+U", "program": "dft", "energy_above_hull_meV_per_atom": 104, "magnetic_order": "antiferromagnetic"}, "notes_on_the_results": {"notes": ["Every transition is moved up by 1.66 eV, which makes the least direct gap 3.82 eV, as in HSE06. That is also its band gap, to within 0.02 eV.", "The transition across r²SCAN+U's least direct gap is forbidden or nearly so: its Kane energy 2|p|²/m is under 0.01 eV. No transition at that point up to 3.0 eV higher has a mean Kane energy of 1 eV.", "Direct absorption that is under 1 per μm, but can still matter in a thick piece, begins at the least direct gap of 3.82 eV.", "Some polarisation reaches 1 per μm at 3.94 eV, but from 3.95 to 4.24 eV none does, and only at 5.36 eV do they all. The first polarisation lies at 42° from a and the last along b, 90° apart. In between, the strongest absorption falls back to 0.00 per μm, at 4.11 eV.", "Up to 11 eV, the mean ε₂, smoothed by 0.1 eV, has peaks of 0.36 at 6.1 eV, 2.1 at 8.3 eV and 3.0 at 10.4 eV.", "A weaker band lies below the main absorption, and the onset at 1 per μm may be either's.", "The remaining notes are on the crystal's structure and ground state.", "The crystal's relaxation began in space group P-31c with 18 atoms in the primitive cell, and didn't keep that symmetry.", "The lowest calculated mixture of competing phases rests on the fitted energy of Mo, with which that metal's compounds are usually off by 0.1 eV for each of its atoms, and seldom by over 0.3. Alloys and other metal-rich compounds of Mo are left out in r²SCAN+U, and one of them might lower the mixture."]}, "run_times": {"this_property": ["HSE06 single point with band energies (36 atoms, 18 k-points, bands at 7 k-points, spin-polarised): 69 s on 32 vCPUs (Intel Xeon).", "r²SCAN+U single point with independent-particle optics (36 atoms, 60 k-points, 30-point k-mesh for the optics, 334 bands, k·p interpolation between the k-points, spin-polarised): 4.4 min on 16 vCPUs (Intel Xeon).", "r²SCAN+U single point with independent-particle optics (36 atoms, 60 k-points, 1 k-point for the optics, 95 empty bands, spin-polarised): 3.3 min on 16 vCPUs (Intel Xeon).", "Together these used 2.7 vCPU-hours."]}}